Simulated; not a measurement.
{"formula": "Bi13O20", "space_group": "I23", "property": "surface energy and band edges", "of": {"face": "(1 1 0)", "termination": "half a plane of Bi, with 3 O at 0.93 Å beneath it as cut"}, "method": {"name": "r²SCAN on a slab, with HSE06 for the band edges that are marked so", "program": "dft", "known_error": "Magnets with a gap are untested, and on ten faces of other crystals ionisation energies were on average 0.8 eV too low in r²SCAN and 0.4 eV off in HSE06, and up to 1.7 and 1.1 too low."}, "notes": ["The slab was started in the crystal's magnetic order, and no other was tried at the face.", "The band edges are the crystal's own, and leave out the face's states in the gap.", "The cut leaves half of one plane on each side, and a face that ends in a whole plane can have very different values.", "The cut breaks 10.6 Bi–O (2.23 to 2.58 Å) bonds per nm², for the two new faces together.", "The slab's atoms weren't shaken in DFT, so any distortion that orders the orbitals at the face may have been missed. In our tests with a U on six faces whose ions have a choice of orbitals, shaking lowered two surface energies, by 12 and 23%.", "The slab is bare and stoichiometric. A learned potential (PET-OMat) chose its cut and starting positions, from which r²SCAN relaxed it, with its middle held. A reconstruction may have been missed.", "The remaining notes are on the crystal's structure and ground state.", "r²SCAN can choose the wrong magnetic order, or give one to a crystal that really has none."], "caution": "The crystal's structure or ground state is in some doubt; see the notes after the results.", "values": {"surface_energy_J_per_m2": 0.53, "ionisation_energy_eV": 4.95, "electron_affinity_eV": 4.21, "ionisation_energy_hse06_eV": 5.35, "electron_affinity_hse06_eV": 3.83, "gap_at_face_eV": 0.63, "empty_surface_states_below_conduction_bottom_eV": 0.1, "tensile_surface_stress_averaged_over_directions_N_per_m": -0.3, "outer_atoms_move_out_from_slab_middle_A": {"Bi": -0.26}}, "structure": {"cell": {"a": 10.322}, "sites": [["Bi", "2a", 0, 0, 0], ["Bi", "24f", 0.016, 0.1772, 0.6789], ["O", "8c", 0.1187, 0.1187, 0.1187], ["O", "8c", 0.3133, 0.3133, 0.3133], ["O", "24f", 0.0091, 0.3665, 0.2584]], "relaxed_in": "r²SCAN", "starting_structure": "a calculated one from the Materials Project", "slab": {"atoms": 99, "thickness_A": 21.9, "surface_cell": {"a": 8.94, "b": 8.94, "gamma": 109.5}}}, "ground_state": {"method": "r²SCAN", "program": "dft", "energy_above_hull_meV_per_atom": 24, "magnetic_order": "ferromagnetic", "kind_of_order_is_decided_in_this_method": false}, "notes_on_the_results": {"notes": ["Relaxing forms new Bi–O bonds of 2.24 Å in place of severed ones.", "The values leave out spin–orbit coupling, which takes the crystal's gap from 0.74 to 0.70 eV, and can move both band edges.", "The remaining notes are on the crystal's structure and ground state.", "The magnetic order is undecided, since the lowest states are too close to rank with confidence.", "The gap depends on the order: in r²SCAN and on the same k-points, another state, with opposed spins and no net moment, has a gap that is 0.06 eV wider.", "Where a spin is spread over several atoms, as here, the gap in r²SCAN was typically about half of HSE06's in our tests."]}, "run_times": {"this_property": ["The learned potential PET-OMat, first guess at the structure, which DFT may not use (33 atoms): 8 s on 4 vCPUs (AMD EPYC).", "The learned potential PET-OMat, screening and relaxations of candidate slabs, 6 runs: from 14 s (at most 96 atoms) to 11 min (at most 200 atoms, 7 faces) on 16 vCPUs, summing to 23 min.", "r²SCAN single point, 21 runs (spin-polarised): from 36 s (66 atoms, 4 k-points, cell with vacuum) to 44 min (165 atoms, 8 k-points, cell with vacuum) on 16 vCPUs, summing to 3.6 h.", "r²SCAN single point, 3 runs (33 atoms, spin-polarised): from 68 s (48 k-points) to 7.1 min (80 k-points) on 4 vCPUs, summing to 11 min.", "r²SCAN single point, 2 runs (165 atoms, 28 k-points, spin-polarised, cell with vacuum): 62 to 71 min each on 32 vCPUs (Intel Xeon).", "r²SCAN relaxation in a fixed cell, 6 runs (spin-polarised, cell with vacuum): from 3.1 min (66 atoms, 9 k-points, 7 steps) to 66 min (165 atoms, 6 k-points, 21 steps) on 16 vCPUs, summing to 1.8 h.", "r²SCAN single point with band energies, 4 runs (spin-polarised): from 11 s (33 atoms, 32 k-points, bands at 1 k-point) to 30 min (165 atoms, 8 k-points, bands at 17 k-points, cell with vacuum) on 16 vCPUs (Intel Xeon), summing to 40 min.", "r²SCAN single point with band energies (33 atoms, 3×3×3 k-mesh, bands at 1 k-point, spin-polarised): 37 s on 4 vCPUs (Intel Xeon).", "HSE06 single point with band energies (33 atoms, 3×3×3 k-mesh, bands at 3 k-points, spin-polarised): 2.5 min on 32 vCPUs (Intel Xeon).", "HSE06 single point, 2 runs (66 atoms, 4 k-points, spin-polarised, cell with vacuum): 3.0 to 3.9 min each on 16 vCPUs (AMD EPYC).", "Together these used 177 vCPU-hours.", "These runs were for 7 cuts of its faces together."]}}